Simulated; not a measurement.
{"subject": "Diffusion of Zr in place of Si, with one Si vacancy, along the (011) twin boundary of TiSi2 (C54)", "series": ["Vacancies, alone or with a guest, diffusing along the (011) twin boundary of TiSi2 (C54), in which the moving element changes", "Diffusion of Zr in place of Si, with one Si vacancy, along grain boundaries of TiSi2 (C54), in which the boundary changes"], "method": "Plane-wave PAW r²SCAN, at a cutoff of 360 eV, with no spin–orbit coupling, zero-point energy, tunnelling or entropy. The periodic cell has 192 sites and one defect, 11.2 Å from its images. Its size is fixed, as are the atoms at its second boundary, 12.0 Å away. The perfect crystal's cell has 96 sites, and meshes that are about as dense. A learned potential proposed the defect's forms and the hops between them, some of several atoms at once, within about 4.5 Å of the boundary. An optimiser of ours then relaxed on r²SCAN's forces the forms that might be lowest, and the forms and saddles of the lowest routes, aiming at 0.03 eV/Å, on 4 k-points and with a Gaussian smearing of 0.25 eV. Those runs had no spin. It passed by those of the host's hops that the potential, corrected by the case's DFT results, put about 0.3 eV or more under their route's top. Hops in which atoms pass from site to site in a ring round the cell, or that take an antisite about half its width from the rest of the defect, were left out. Each relaxed hop was traced from end to end, in steps that move no atom by more than about 1 Å, so a short one may have no points but its ends and its top. No frequencies were calculated. Each energy is a single point on 22 k-points, with a search for lower electronic states, extrapolated from a smearing of 0.15 eV. There the program solves a few k-points and interpolates to the rest, and the search's trials take a coarser mesh. The other methods are such single points on r²SCAN's deciding structures, on 22 k-points, scaled to their own volume of TiSi2: PBEsol (330 eV, lengths × 0.996) and RPBE (330 eV, lengths × 1.0114). Lengths, charges and moments are r²SCAN's. A route is a chain of hops that carries Zr on without end, at least partly along the named direction, and its migration barrier is its highest point over that defect's lowest form. A guest and its vacancy or extra atom travel together, within about half the cell's width, so routes on which they part are left out. Of the host's atoms only Si was sent from site to site, so forms and routes with antisites weren't sought, though any that turned up count. They could raise or lower the barrier. Each migration barrier counts from the lowest state in its own cell, so where the boundary binds the mover it can have a higher one than the crystal and still carry more.", "known_errors": "In random cases without a gap, a second search, twice as hard and on another potential, changed the easiest direction's value by 0.03 eV on average (2% of the mean value), and by over 0.1 eV in 4 of 32, and the other direction's by 0.02 eV on average (1% of the mean value), and by over 0.1 eV in 3 of 32. In tests, mostly of metals' grain boundaries, a new search in a cell of about twice the area changed the easiest direction's value by 0.15 eV on average (8% of the mean value), and by over 0.1 eV in 7 of 12, and the other direction's by 0.13 eV on average (6% of the mean value), and by over 0.1 eV in 3 of 11. One ordered boundary or interface at 0 K isn't a real one, which is more disordered and has many routes. ", "lab_check": "Too few measurements could be compared to pass or fail our migration barriers in conducting compounds. The mean error of r²SCAN was 1.56 eV for 3 loosely measured activation energies of guests in films of TiN (205% of their size, with all of ours too high). Such measurements disagree widely, and a film may have open gaps between its grains.", "clean_boundary": {"method": "r²SCAN", "crystal": "C54", "disorientation_deg": 88.03, "energy_J_m2": 0.273, "excess_volume_A": 0.12, "work_of_separation_J_m2": 3.71, "roomiest_hole_radius_A": 2.19, "roomiest_hole_radius_in_the_bulk_A": 1.74, "repeat_in_coincidence_cells": 1, "found_by": "A search of 1,394 trials on interatomic potentials, ranked by the learned PET-MAD, varied the grains' slide, the boundary's number of atoms and its repeat, at the crystal's composition. r²SCAN relaxed the lowest candidates, and this is the lowest of those that ended soundly, or the simplest that ties with it."}, "in_the_perfect_crystal": [{"defect": "Zr in place of Si, with one Si vacancy", "searched": {"PET-MAD": {"starts": 48, "forms": 29, "paths": 137}, "r²SCAN": {"forms": 11, "paths": 11, "further_tops_looked_at": 14}}, "forms": [{"form": "A", "Zr": {"neighbours_A": {"Ti": [2.56, 2.59, 3.07, 3.1, 3.15], "Si": [2.69, 2.73, 2.78, 2.82, 3.09, 3.17]}, "next_atom_beyond_those_A": 3.42, "Voronoi_volume_A3": 18.0, "from_the_nearest_Si_site_A": 0.8, "Bader_charge_e": 0.98}, "emptiest_Si_site_before_it_was_emptied": {"neighbours_A": {"Si": [2.52, 2.52, 2.67, 2.79, 2.79, 3.19, 3.19, 3.19, 3.19], "Ti": [2.55, 2.55, 2.74, 2.74, 2.78]}, "next_atom_beyond_those_A": 4.18, "Voronoi_volume_A3": 13.9}, "nearest_atom_to_that_site_now_A": 1.72, "Zr_to_that_A": 1.72, "over_the_lowest_form_eV": {"r²SCAN": 0.0}}, {"form": "B", "Zr": {"neighbours_A": {"Ti": [2.68, 2.69, 2.83, 2.85, 2.87], "Si": [2.69, 2.7, 2.78, 2.8, 2.8, 3.07, 3.09, 3.15, 3.15]}, "next_atom_beyond_those_A": 4.2, "Voronoi_volume_A3": 15.3, "from_the_nearest_Si_site_A": 0.05, "Bader_charge_e": 1.02}, "emptiest_Si_site_before_it_was_emptied": {"neighbours_A": {"Si": [2.52, 2.52, 2.67, 2.79, 2.79, 3.19, 3.19, 3.19, 3.19], "Ti": [2.55, 2.55, 2.74, 2.74, 2.78]}, "next_atom_beyond_those_A": 4.18, "Voronoi_volume_A3": 13.9}, "nearest_atom_to_that_site_now_A": 2.52, "Zr_to_that_A": 6.33, "over_the_lowest_form_eV": {"r²SCAN": 1.21}}, {"form": "C", "Zr": {"neighbours_A": {"Ti": [2.67, 2.68, 2.83, 2.84, 2.86], "Si": [2.69, 2.7, 2.79, 2.79, 2.8, 3.07, 3.09, 3.16, 3.17]}, "next_atom_beyond_those_A": 4.19, "Voronoi_volume_A3": 15.3, "from_the_nearest_Si_site_A": 0.05, "Bader_charge_e": 1.0}, "emptiest_Si_site_before_it_was_emptied": {"neighbours_A": {"Si": [2.52, 2.52, 2.67, 2.79, 2.79, 3.19, 3.19, 3.19, 3.19], "Ti": [2.55, 2.55, 2.74, 2.74, 2.78]}, "next_atom_beyond_those_A": 4.18, "Voronoi_volume_A3": 13.9}, "nearest_atom_to_that_site_now_A": 2.5, "Zr_to_that_A": 6.69, "over_the_lowest_form_eV": {"r²SCAN": 1.29}}], "main_hops": [{"hop": 1, "between_forms": ["one that isn't listed", "one that isn't listed"], "atoms_that_move_A": [["Si", 2.72], ["Si", 1.41], ["Zr", 0.96]], "Zr_at_the_top": {"neighbours_A": {"Ti": [2.57, 2.62, 3.04, 3.09, 3.12], "Si": [2.71, 2.73, 2.75, 2.85, 2.87, 3.02, 3.11]}, "next_atom_beyond_those_A": 3.36, "Voronoi_volume_A3": 16.4, "Bader_charge_e": 1.01}, "top_over_the_lowest_form_eV": {"r²SCAN": 1.58}}, {"hop": 2, "between_forms": ["C", "one that isn't listed"], "atoms_that_move_A": [["Si", 2.64]], "Si_at_the_top": {"neighbours_A": {"Si": [2.3, 2.44], "Ti": [2.51, 2.51, 2.57, 2.66]}, "next_atom_beyond_those_A": 3.28, "Voronoi_volume_A3": 16.7, "Bader_charge_e": -0.73}, "top_over_the_lowest_form_eV": {"r²SCAN": 1.63}}, {"hop": 3, "between_forms": ["B", "C"], "atoms_that_move_A": [["Si", 2.61]], "Si_at_the_top": {"neighbours_A": {"Si": [2.3, 2.4], "Ti": [2.5, 2.53, 2.55, 2.74]}, "next_atom_beyond_those_A": 3.14, "Voronoi_volume_A3": 16.8, "Bader_charge_e": -0.72}, "top_over_its_two_ends_eV": {"r²SCAN": [0.44, 0.36]}, "top_over_the_lowest_form_eV": {"r²SCAN": 1.65}}], "lowest_route_in_any_direction": {"hops_in_a_repeat": 20, "repeat_A": 4.88, "highest_hop": 3, "migration_barrier_eV": {"r²SCAN": 1.65, "PBEsol": 1.85, "RPBE": 1.58}}}], "at_the_boundary": [{"defect": "Zr in place of Si, with one Si vacancy", "searched": {"PET-MAD": {"starts": 102, "forms": 100, "paths": 336}, "r²SCAN": {"forms": 20, "paths": 20, "further_tops_looked_at": 32}}, "forms": [{"form": "A", "Zr": {"height_A": 0.0, "neighbours_A": {"Ti": [2.57, 2.61]}, "next_atom_beyond_those_A": 2.94, "Voronoi_volume_A3": 19.4, "from_the_nearest_Si_site_A": 1.21, "Bader_charge_e": 1.07}, "emptiest_Si_site_before_it_was_emptied": {"height_A": 1.15, "neighbours_A": {"Si": [2.31, 2.47, 2.7, 2.71], "Ti": [2.48, 2.59, 2.66, 2.79, 2.84]}, "next_atom_beyond_those_A": 3.07, "Voronoi_volume_A3": 14.1}, "nearest_atom_to_that_site_now_A": 1.21, "Zr_to_that_A": 1.21, "over_the_lowest_form_eV": {"r²SCAN": 0.0}}, {"form": "B", "Zr": {"height_A": 1.48, "neighbours_A": {"Ti": [2.57, 2.62], "Si": [2.72, 2.73, 2.73, 2.78]}, "next_atom_beyond_those_A": 3.2, "Voronoi_volume_A3": 18.4, "from_the_nearest_Si_site_A": 1.19, "Bader_charge_e": 1.03}, "emptiest_Si_site_before_it_was_emptied": {"height_A": 1.15, "neighbours_A": {"Si": [2.31, 2.47, 2.7, 2.71], "Ti": [2.48, 2.59, 2.66, 2.79, 2.84]}, "next_atom_beyond_those_A": 3.07, "Voronoi_volume_A3": 14.1}, "nearest_atom_to_that_site_now_A": 1.29, "Zr_to_that_A": 1.29, "over_the_lowest_form_eV": {"r²SCAN": 0.19}}, {"form": "C", "Zr": {"height_A": 1.82, "neighbours_A": {"Si": [2.62, 2.8, 2.84, 2.93, 2.96, 3.21], "Ti": [2.62, 2.72, 2.72, 2.78, 3.26]}, "next_atom_beyond_those_A": 3.4, "Voronoi_volume_A3": 17.3, "from_the_nearest_Si_site_A": 0.5, "Bader_charge_e": 0.84}, "emptiest_Si_site_before_it_was_emptied": {"height_A": 1.15, "neighbours_A": {"Si": [2.31, 2.47, 2.7, 2.71], "Ti": [2.48, 2.59, 2.66, 2.79, 2.84]}, "next_atom_beyond_those_A": 3.07, "Voronoi_volume_A3": 14.1}, "nearest_atom_to_that_site_now_A": 2.09, "Zr_to_that_A": 2.21, "over_the_lowest_form_eV": {"r²SCAN": 1.81}}, {"form": "D", "Zr": {"height_A": 1.43, "neighbours_A": {"Ti": [2.61, 2.63, 2.73, 2.82], "Si": [2.62, 2.62, 2.73, 2.92, 3.09, 3.12]}, "next_atom_beyond_those_A": 3.36, "Voronoi_volume_A3": 16.7, "from_the_nearest_Si_site_A": 0.6, "Bader_charge_e": 0.86}, "emptiest_Si_site_before_it_was_emptied": {"height_A": 1.15, "neighbours_A": {"Si": [2.31, 2.47, 2.7, 2.71], "Ti": [2.48, 2.59, 2.66, 2.79, 2.84]}, "next_atom_beyond_those_A": 3.07, "Voronoi_volume_A3": 14.1}, "nearest_atom_to_that_site_now_A": 1.51, "Zr_to_that_A": 4.35, "host_atoms_well_off_their_sites": 1, "over_the_lowest_form_eV": {"r²SCAN": 1.82}}, {"form": "E", "Zr": {"height_A": 1.58, "neighbours_A": {"Ti": [2.61, 2.68, 3.11, 3.18, 3.3], "Si": [2.72, 2.74, 2.76, 2.78, 2.91, 3.03, 3.22]}, "next_atom_beyond_those_A": 3.5, "Voronoi_volume_A3": 17.2, "from_the_nearest_Si_site_A": 0.94, "Bader_charge_e": 1.06}, "emptiest_Si_site_before_it_was_emptied": {"height_A": 1.99, "neighbours_A": {"Si": [2.47, 2.57, 2.7, 2.71, 2.72, 3.2, 3.2, 3.25], "Ti": [2.57, 2.58, 2.75, 2.76, 2.77]}, "next_atom_beyond_those_A": 3.91, "Voronoi_volume_A3": 14.1}, "nearest_atom_to_that_site_now_A": 2.15, "Zr_to_that_A": 3.67, "host_atoms_well_off_their_sites": 1, "over_the_lowest_form_eV": {"r²SCAN": 1.84}}, {"form": "F", "Zr": {"height_A": 1.28, "neighbours_A": {"Si": [2.55, 2.63, 2.67, 2.74, 2.88, 3.08, 3.16], "Ti": [2.61, 2.74, 2.76, 2.9, 2.97]}, "next_atom_beyond_those_A": 4.03, "Voronoi_volume_A3": 15.5, "from_the_nearest_Si_site_A": 0.16, "Bader_charge_e": 0.96}, "emptiest_Si_site_before_it_was_emptied": {"height_A": 1.15, "neighbours_A": {"Si": [2.31, 2.47, 2.7, 2.71], "Ti": [2.48, 2.59, 2.66, 2.79, 2.84]}, "next_atom_beyond_those_A": 3.07, "Voronoi_volume_A3": 14.1}, "nearest_atom_to_that_site_now_A": 2.22, "Zr_to_that_A": 4.0, "over_the_lowest_form_eV": {"r²SCAN": 1.97}}, {"form": "G", "Zr": {"height_A": 1.78, "neighbours_A": {"Ti": [2.61, 2.73, 2.77, 2.81, 3.08], "Si": [2.7, 2.81, 2.83, 2.89, 3.21, 3.29, 3.32]}, "next_atom_beyond_those_A": 3.51, "Voronoi_volume_A3": 17.7, "from_the_nearest_Si_site_A": 0.33, "Bader_charge_e": 0.79}, "emptiest_Si_site_before_it_was_emptied": {"height_A": 1.15, "neighbours_A": {"Si": [2.31, 2.47, 2.7, 2.71], "Ti": [2.48, 2.59, 2.66, 2.79, 2.84]}, "next_atom_beyond_those_A": 3.07, "Voronoi_volume_A3": 14.1}, "nearest_atom_to_that_site_now_A": 2.07, "Zr_to_that_A": 2.41, "over_the_lowest_form_eV": {"r²SCAN": 2.04}}, {"form": "H", "Zr": {"height_A": 1.29, "neighbours_A": {"Si": [2.56, 2.65, 2.67, 2.73, 2.88, 3.08, 3.17], "Ti": [2.62, 2.74, 2.74, 2.93, 2.98]}, "next_atom_beyond_those_A": 4.03, "Voronoi_volume_A3": 15.6, "from_the_nearest_Si_site_A": 0.17, "Bader_charge_e": 0.95}, "emptiest_Si_site_before_it_was_emptied": {"height_A": 1.99, "neighbours_A": {"Si": [2.47, 2.57, 2.7, 2.71, 2.72, 3.2, 3.2, 3.25], "Ti": [2.57, 2.58, 2.75, 2.76, 2.77]}, "next_atom_beyond_those_A": 3.91, "Voronoi_volume_A3": 14.1}, "nearest_atom_to_that_site_now_A": 1.56, "Zr_to_that_A": 6.25, "host_atoms_well_off_their_sites": 1, "over_the_lowest_form_eV": {"r²SCAN": 2.12}}, {"form": "I", "Zr": {"height_A": 1.29, "neighbours_A": {"Ti": [2.54, 2.63, 2.73, 2.77], "Si": [2.57, 2.72, 2.9, 2.97, 3.15]}, "next_atom_beyond_those_A": 3.29, "Voronoi_volume_A3": 17.8, "from_the_nearest_Si_site_A": 0.64, "Bader_charge_e": 0.79}, "emptiest_Si_site_before_it_was_emptied": {"height_A": 1.99, "neighbours_A": {"Si": [2.47, 2.57, 2.7, 2.71, 2.72, 3.2, 3.2, 3.25], "Ti": [2.57, 2.58, 2.75, 2.76, 2.77]}, "next_atom_beyond_those_A": 3.91, "Voronoi_volume_A3": 14.1}, "nearest_atom_to_that_site_now_A": 2.1, "Zr_to_that_A": 2.1, "over_the_lowest_form_eV": {"r²SCAN": 2.26}}], "main_hops": [{"hop": 1, "between_forms": ["C", "D"], "atoms_that_move_A": [["Zr", 1.63], ["Si", 1.43]], "Zr_at_the_top": {"height_A": 1.56, "neighbours_A": {"Ti": [2.59, 2.59, 2.69, 3.2, 3.22], "Si": [2.61, 2.66, 2.83, 2.96]}, "next_atom_beyond_those_A": 3.31, "Voronoi_volume_A3": 17.5, "Bader_charge_e": 0.92}, "top_over_its_two_ends_eV": {"r²SCAN": [0.38, 0.37]}, "top_over_the_lowest_form_eV": {"r²SCAN": 2.19}}, {"hop": 2, "between_forms": ["E", "B"], "atoms_that_move_A": [["Si", 2.16], ["Si", 2.15]], "Si_at_the_top": {"height_A": 0.64, "neighbours_A": {"Si": [2.34, 2.42, 2.82], "Ti": [2.45, 2.51, 2.75], "Zr": [2.77]}, "next_atom_beyond_those_A": 3.0, "Voronoi_volume_A3": 14.9, "Bader_charge_e": -0.75}, "top_over_its_two_ends_eV": {"r²SCAN": [0.36, 2.02]}, "top_over_the_lowest_form_eV": {"r²SCAN": 2.21}}, {"hop": 3, "between_forms": ["G", "I"], "atoms_that_move_A": [["Zr", 1.79]], "Zr_at_the_top": {"height_A": 1.34, "neighbours_A": {"Ti": [2.53, 2.56, 2.66], "Si": [2.6, 2.72]}, "next_atom_beyond_those_A": 3.07, "Voronoi_volume_A3": 18.6, "Bader_charge_e": 0.8}, "top_over_its_two_ends_eV": {"r²SCAN": [0.47, 0.24]}, "top_over_the_lowest_form_eV": {"r²SCAN": 2.51}}, {"hop": 4, "between_forms": ["H", "F"], "atoms_that_move_A": [["Si", 2.47], ["Si", 1.36]], "Si_at_the_top": {"height_A": 1.86, "neighbours_A": {"Si": [2.32, 2.37], "Ti": [2.52, 2.53, 2.55, 2.8]}, "next_atom_beyond_those_A": 2.99, "Voronoi_volume_A3": 16.1, "Bader_charge_e": -0.69}, "top_over_its_two_ends_eV": {"r²SCAN": [0.44, 0.59]}, "top_over_the_lowest_form_eV": {"r²SCAN": 2.56}}], "lowest_route_along_[100]": {"highest_hop": 4, "migration_barrier_eV": {"r²SCAN": 2.56, "PBEsol": 2.66, "RPBE": 2.32}}, "lowest_route_along_[01-1]": {"hops_in_a_repeat": 16, "repeat_A": {"[100]": 0.0, "[01-1]": 5.92}, "highest_hop": 2, "migration_barrier_eV": {"r²SCAN": 2.21, "PBEsol": 2.29, "RPBE": 2.01}}}], "result": {"in the perfect crystal": {"migration_barrier_eV": {"r²SCAN": 1.65, "PBEsol": 1.85, "RPBE": 1.58}}, "along [100]": {"migration_barrier_eV": {"r²SCAN": 2.56, "PBEsol": 2.66, "RPBE": 2.32}}, "along [01-1]": {"migration_barrier_eV": {"r²SCAN": 2.21, "PBEsol": 2.29, "RPBE": 2.01}}, "segregation_energy_eV_negative_if_bound": {"r²SCAN": -0.89, "PBEsol": -0.99, "RPBE": -0.85}, "easiest_top_over_the_lowest_state_in_the_perfect_crystal_eV": {"r²SCAN": 1.32, "PBEsol": 1.3, "RPBE": 1.17}, "easiest_direction_less_the_perfect_crystal_eV": {"r²SCAN": 0.56, "PBEsol": 0.44, "RPBE": 0.43}, "agreement": "The methods agree on the sign. In r²SCAN, PBEsol and RPBE the migration barrier is higher along the boundary. They span 0.13 eV, or 23% of the largest.", "with_the_segregation_energy_counted": {"about": "That difference plus the segregation energy is the change in the activation energy of the flux that this defect carries, while it's dilute and in equilibrium with the perfect crystal. A strongly bound one soon fills its sites, and then gains less. Another defect may carry more.", "easiest_direction_less_the_perfect_crystal_eV": {"r²SCAN": -0.33, "PBEsol": -0.55, "RPBE": -0.42}, "agreement": "The methods agree on the sign. In r²SCAN, PBEsol and RPBE that flux has a lower activation energy along the boundary. They span 0.22 eV, or 40% of the largest."}, "log10_rates": {"about": "The common logarithm of (kT/h) exp(−E/kT), per second, with that migration barrier as E. The prefactor is assumed, and entropies and correlation are left out, so it may be off by a few powers of ten. It's for a defect that is already there.", "at_100_C": {"easiest direction": {"r²SCAN": -17.0, "PBEsol": -18.0, "RPBE": -14.3, "spread": 3.7}, "perfect crystal": {"r²SCAN": -9.4, "PBEsol": -12.1, "RPBE": -8.4, "spread": 3.7}}, "at_400_C": {"easiest direction": {"r²SCAN": -3.4, "PBEsol": -4.0, "RPBE": -1.9, "spread": 2.1}, "perfect crystal": {"r²SCAN": 0.8, "PBEsol": -0.7, "RPBE": 1.3, "spread": 2.0}}}}, "structures": {"of": "Zr in place of Si, with one Si vacancy, at the boundary, relaxed in r²SCAN", "cell_A": [[9.5577, 5.9227, 0.0], [-9.5577, 5.9227, 0.0], [0.0, 0.0, 23.9105]], "boundary_at_z_A": 11.96, "symbols": "Ti Ti Ti Ti Ti Ti Ti Ti Si Si Si Si Si Si Si Si Si Si Si Si Si Si Si Si Si Si Si Si Si Si Si Si Si Si Si Si Si Si Si Si Ti Ti Ti Ti Ti Ti Ti Ti Ti Ti Ti Ti Ti Ti Ti Ti Ti Ti Ti Ti Ti Ti Ti Ti Ti Ti Ti Ti Ti Ti Ti Ti Ti Ti Ti Ti Ti Ti Ti Ti Ti Ti Ti Ti Ti Ti Ti Ti Ti Ti Ti Ti Ti Ti Ti Ti Si Si Si Si Si Si Si Si Si Si Si Si Si Si Si Si Si Si Si Si Si Si Si Si Si Si Si Si Si Si Si Si Si Si Si Si Si Si Si Si Si Si Si Si Si Si Si Si Si Si Si Si Si Si Si Si Si Si Si Si Si Si Si Si Si Si Si Si Si Si Si Si Si Si Si Si Si Si Si Si Si Si Si Si Si Si Si Si Si Si Si Si Si Si Zr", "lowest_form_A": [[-4.14, 10.6, 0.0], [-0.64, 7.63, 0.0], [0.64, 4.67, 0.0], [4.14, 1.71, 0.0], [0.64, 10.6, 0.0], [4.14, 7.63, 0.0], [5.42, 10.6, 0.0], [8.92, 7.63, 0.0], [-1.78, 11.53, 1.15], [-3.0, 8.57, 1.15], [-0.6, 9.53, 1.99], [-4.18, 6.57, 1.99], [-0.6, 9.53, 21.92], [-4.18, 6.57, 21.92], [-3.0, 8.57, 22.76], [-1.78, 11.53, 22.76], [3.0, 5.61, 1.15], [1.78, 2.65, 1.15], [4.18, 3.61, 1.99], [0.6, 0.65, 1.99], [4.18, 3.61, 21.92], [0.6, 0.65, 21.92], [1.78, 2.65, 22.76], [3.0, 5.61, 22.76], [3.0, 11.53, 1.15], [1.78, 8.57, 1.15], [4.18, 9.53, 1.99], [0.6, 6.57, 1.99], [4.18, 9.53, 21.92], [0.6, 6.57, 21.92], [1.78, 8.57, 22.76], [3.0, 11.53, 22.76], [7.78, 11.53, 1.15], [6.56, 8.57, 1.15], [8.95, 9.53, 1.99], [5.38, 6.57, 1.99], [8.95, 9.53, 21.92], [5.38, 6.57, 21.92], [6.56, 8.57, 22.76], [7.78, 11.53, 22.76], [-1.78, 7.5, 3.03], [-3.0, 10.46, 3.03], [-0.6, 7.4, 5.98], [-4.18, 10.36, 5.98], [-2.99, 10.26, 8.94], [-1.78, 7.29, 8.92], [-0.55, 6.93, 11.96], [-4.36, 10.26, 11.95], [-2.99, 10.26, 14.97], [-1.78, 7.29, 14.99], [-4.18, 10.36, 17.93], [-0.6, 7.4, 17.93], [-1.78, 7.5, 20.88], [-3.0, 10.46, 20.88], [3.0, 1.57, 3.03], [1.78, 4.53, 3.03], [4.18, 1.48, 5.98], [0.6, 4.44, 5.98], [1.77, 4.33, 8.9], [3.01, 1.39, 8.94], [4.18, 1.27, 11.96], [0.64, 4.2, 11.96], [1.77, 4.33, 15.01], [3.01, 1.39, 14.97], [0.6, 4.44, 17.93], [4.18, 1.48, 17.93], [3.0, 1.57, 20.88], [1.78, 4.53, 20.88], [3.0, 7.5, 3.03], [1.78, 10.46, 3.03], [4.18, 7.41, 5.98], [0.59, 10.36, 5.99], [1.78, 10.25, 8.94], [2.99, 7.32, 8.91], [4.15, 7.14, 11.96], [0.73, 10.17, 11.96], [1.78, 10.25, 14.97], [2.99, 7.32, 15.0], [0.59, 10.36, 17.92], [4.18, 7.41, 17.93], [3.0, 7.5, 20.88], [1.78, 10.46, 20.88], [7.78, 7.5, 3.03], [6.56, 10.46, 3.03], [8.97, 7.39, 5.98], [5.38, 10.36, 5.98], [6.56, 10.28, 8.93], [7.78, 7.29, 8.93], [8.91, 7.13, 11.96], [5.44, 10.14, 11.96], [6.56, 10.27, 14.98], [7.78, 7.29, 14.98], [5.38, 10.36, 17.93], [8.97, 7.39, 17.93], [7.78, 7.5, 20.88], [6.56, 10.46, 20.88], [-4.19, 8.43, 3.98], [-0.59, 11.39, 3.98], [-1.79, 9.44, 5.03], [-2.99, 6.48, 5.02], [-1.8, 11.28, 6.94], [-2.99, 8.32, 6.94], [-4.19, 6.38, 7.98], [-0.62, 9.36, 8.03], [-4.14, 8.27, 9.98], [-0.68, 11.06, 10.01], [-2.98, 6.26, 10.81], [-2.98, 6.25, 13.1], [0.48, 8.27, 13.89], [-4.13, 8.27, 13.94], [-0.68, 11.06, 13.91], [-0.62, 9.36, 15.88], [-4.19, 6.38, 15.93], [-2.99, 8.33, 16.97], [-1.8, 11.28, 16.98], [-2.99, 6.48, 18.89], [-1.79, 9.44, 18.88], [-0.59, 11.39, 19.93], [-4.19, 8.43, 19.93], [0.59, 2.5, 3.98], [4.19, 5.47, 3.98], [2.99, 3.52, 5.03], [1.79, 0.55, 5.03], [2.99, 5.37, 6.92], [1.78, 2.38, 6.94], [0.57, 0.43, 8.01], [4.2, 3.42, 7.98], [0.59, 2.3, 9.95], [4.14, 5.28, 9.89], [2.96, 3.28, 10.8], [1.76, 0.32, 10.79], [1.76, 0.32, 13.12], [2.97, 3.28, 13.11], [0.59, 2.3, 13.96], [4.14, 5.28, 14.02], [4.2, 3.42, 15.93], [0.57, 0.43, 15.9], [1.78, 2.38, 16.97], [2.99, 5.37, 16.99], [1.79, 0.55, 18.88], [2.99, 3.52, 18.88], [4.19, 5.47, 19.93], [0.59, 2.5, 19.93], [0.59, 8.43, 3.98], [4.19, 11.39, 3.98], [2.99, 9.44, 5.03], [1.79, 6.48, 5.02], [2.98, 11.28, 6.94], [1.78, 8.33, 6.94], [0.6, 6.38, 7.98], [4.2, 9.34, 7.98], [0.48, 8.27, 10.02], [4.18, 11.19, 9.97], [3.02, 9.18, 10.8], [1.78, 6.24, 10.79], [1.78, 6.24, 13.12], [3.02, 9.18, 13.11], [4.18, 11.19, 13.94], [4.2, 9.34, 15.93], [0.6, 6.38, 15.93], [1.78, 8.33, 16.97], [2.99, 11.28, 16.97], [1.78, 6.48, 18.89], [2.99, 9.44, 18.88], [4.19, 11.39, 19.93], [0.59, 8.43, 19.93], [5.37, 8.43, 3.98], [8.97, 11.39, 3.98], [7.77, 9.44, 5.02], [6.57, 6.48, 5.02], [7.77, 11.28, 6.92], [6.57, 8.32, 6.93], [5.38, 6.37, 7.98], [8.96, 9.32, 7.96], [5.4, 8.22, 9.96], [8.97, 11.14, 9.91], [7.78, 9.18, 10.8], [6.59, 6.17, 10.8], [6.59, 6.17, 13.11], [7.78, 9.18, 13.11], [5.4, 8.22, 13.95], [8.97, 11.15, 14.0], [8.96, 9.32, 15.95], [5.38, 6.37, 15.94], [6.57, 8.32, 16.98], [7.77, 11.28, 16.99], [6.57, 6.48, 18.89], [7.77, 9.44, 18.89], [8.97, 11.39, 19.93], [5.37, 8.43, 19.93], [-2.1, 9.04, 11.95]], "top_of_the_easiest_route_A": [[-4.14, 10.6, 0.0], [-0.64, 7.63, 0.0], [0.64, 4.67, 0.0], [4.14, 1.71, 0.0], [0.64, 10.6, 0.0], [4.14, 7.63, 0.0], [5.42, 10.6, 0.0], [8.92, 7.63, 0.0], [-1.78, 11.53, 1.15], [-3.0, 8.57, 1.15], [-0.6, 9.53, 1.99], [-4.18, 6.57, 1.99], [-0.6, 9.53, 21.92], [-4.18, 6.57, 21.92], [-3.0, 8.57, 22.76], [-1.78, 11.53, 22.76], [3.0, 5.61, 1.15], [1.78, 2.65, 1.15], [4.18, 3.61, 1.99], [0.6, 0.65, 1.99], [4.18, 3.61, 21.92], [0.6, 0.65, 21.92], [1.78, 2.65, 22.76], [3.0, 5.61, 22.76], [3.0, 11.53, 1.15], [1.78, 8.57, 1.15], [4.18, 9.53, 1.99], [0.6, 6.57, 1.99], [4.18, 9.53, 21.92], [0.6, 6.57, 21.92], [1.78, 8.57, 22.76], [3.0, 11.53, 22.76], [7.78, 11.53, 1.15], [6.56, 8.57, 1.15], [8.95, 9.53, 1.99], [5.38, 6.57, 1.99], [8.95, 9.53, 21.92], [5.38, 6.57, 21.92], [6.56, 8.57, 22.76], [7.78, 11.53, 22.76], [-1.77, 7.49, 3.02], [-3.0, 10.46, 3.02], [-0.58, 7.4, 5.97], [-4.18, 10.35, 5.98], [-2.99, 10.26, 8.92], [-1.66, 7.24, 8.86], [-0.55, 7.24, 11.96], [-4.13, 10.14, 11.98], [-3.04, 10.24, 15.0], [-1.76, 7.31, 15.02], [-4.2, 10.38, 17.95], [-0.61, 7.4, 17.94], [-1.78, 7.5, 20.88], [-3.0, 10.46, 20.89], [3.01, 1.57, 3.02], [1.78, 4.53, 3.03], [4.19, 1.46, 5.96], [0.61, 4.42, 5.96], [1.81, 4.3, 8.93], [2.95, 1.33, 8.93], [3.77, 1.12, 12.1], [0.57, 4.22, 11.94], [1.73, 4.36, 14.98], [2.97, 1.4, 14.95], [0.58, 4.44, 17.94], [4.18, 1.48, 17.93], [3.0, 1.58, 20.88], [1.77, 4.54, 20.89], [3.0, 7.49, 3.02], [1.78, 10.45, 3.02], [4.19, 7.39, 5.97], [0.6, 10.36, 5.97], [1.8, 10.27, 8.93], [3.03, 7.3, 8.91], [4.15, 7.16, 11.97], [0.57, 10.06, 11.96], [1.76, 10.26, 15.01], [3.0, 7.28, 15.0], [0.59, 10.37, 17.93], [4.17, 7.4, 17.95], [3.0, 7.5, 20.88], [1.78, 10.46, 20.89], [7.78, 7.49, 3.02], [6.56, 10.45, 3.02], [8.97, 7.39, 5.96], [5.39, 10.37, 5.98], [6.58, 10.3, 8.94], [7.78, 7.28, 8.9], [8.88, 7.17, 11.98], [5.38, 10.12, 11.96], [6.53, 10.29, 15.0], [7.75, 7.31, 15.0], [5.37, 10.37, 17.94], [8.95, 7.41, 17.93], [7.78, 7.5, 20.89], [6.55, 10.46, 20.89], [-4.18, 8.42, 3.97], [-0.59, 11.38, 3.97], [-1.79, 9.43, 5.02], [-2.98, 6.47, 5.0], [-1.78, 11.27, 6.92], [-2.98, 8.34, 6.97], [-4.16, 6.38, 7.92], [-0.57, 9.34, 7.97], [-0.62, 11.17, 9.94], [-1.76, 9.18, 10.78], [-2.1, 5.45, 11.32], [-1.85, 9.14, 13.13], [-3.68, 7.33, 13.4], [-0.67, 11.16, 13.98], [-0.6, 9.34, 15.96], [-4.17, 6.44, 15.91], [-3.02, 8.35, 16.96], [-1.81, 11.28, 16.98], [-3.0, 6.49, 18.89], [-1.8, 9.44, 18.89], [-0.6, 11.39, 19.93], [-4.2, 8.43, 19.93], [0.6, 2.5, 3.97], [4.2, 5.46, 3.97], [3.0, 3.51, 5.02], [1.79, 0.55, 5.01], [3.04, 5.3, 6.93], [1.81, 2.38, 6.92], [0.59, 0.44, 7.96], [4.28, 3.32, 8.08], [0.59, 2.3, 9.98], [4.22, 5.26, 9.95], [3.21, 3.22, 10.74], [1.63, 0.28, 10.82], [1.58, 0.28, 13.17], [3.02, 3.32, 13.12], [0.55, 2.34, 13.96], [4.19, 5.23, 13.98], [4.17, 3.44, 15.94], [0.56, 0.45, 15.93], [1.78, 2.41, 16.97], [2.98, 5.35, 16.99], [1.78, 0.56, 18.89], [2.98, 3.52, 18.9], [4.18, 5.47, 19.94], [0.58, 2.5, 19.94], [0.6, 8.42, 3.97], [4.2, 11.38, 3.97], [3.01, 9.43, 5.0], [1.81, 6.47, 5.03], [3.0, 11.28, 6.92], [1.83, 8.35, 6.92], [0.71, 6.38, 7.9], [4.2, 9.35, 7.98], [0.65, 8.21, 9.92], [4.13, 11.14, 9.98], [2.97, 9.16, 10.83], [1.83, 6.22, 10.81], [1.77, 6.22, 13.11], [2.98, 9.17, 13.14], [0.6, 8.22, 14.0], [4.19, 11.17, 14.0], [4.17, 9.33, 15.95], [0.58, 6.37, 15.96], [1.78, 8.32, 16.99], [2.99, 11.29, 16.98], [1.78, 6.48, 18.9], [2.99, 9.45, 18.89], [4.19, 11.4, 19.93], [0.58, 8.44, 19.93], [5.37, 8.42, 3.97], [8.97, 11.38, 3.97], [7.77, 9.43, 5.01], [6.57, 6.47, 5.02], [7.8, 11.26, 6.9], [6.57, 8.33, 6.92], [5.38, 6.36, 7.95], [8.98, 9.28, 7.94], [5.36, 8.23, 9.95], [9.14, 11.12, 9.71], [7.67, 9.02, 10.79], [6.56, 6.23, 10.8], [6.53, 6.24, 13.13], [7.72, 9.22, 13.11], [5.36, 8.24, 13.97], [8.9, 11.22, 13.95], [8.93, 9.35, 15.95], [5.36, 6.38, 15.96], [6.55, 8.32, 17.0], [7.75, 11.3, 16.99], [6.56, 6.48, 18.9], [7.76, 9.44, 18.9], [8.96, 11.39, 19.94], [5.36, 8.43, 19.94], [-3.84, 7.41, 10.43]]}, "run_times": ["search for forms and paths on the learned potential PET-MAD (191 atoms): 2,518 s on 16 vCPUs (AMD EPYC).", "r²SCAN relaxations of forms, paths and saddles in the DFT code, 17 runs (191 atoms): 16 to 169 s each on one H100.", "force constants on the learned potential PET-MAD, from which DFT's optimiser starts, 14 runs (191 atoms): 62 to 402 s each on 8 vCPUs (AMD EPYC, Intel Xeon).", "search for forms and paths on the learned potential PET-MAD, 22 runs (95 to 191 atoms): 3 to 2,118 s each on 8 vCPUs (AMD EPYC, Intel Xeon).", "r²SCAN single point, with a search for lower electronic states, in the DFT code, 13 runs (191 atoms): 34 to 61 s each on one H100.", "PBEsol stresses of the perfect crystal, for its lattice, in the DFT code (6 atoms): 76 s on 16 vCPUs (AMD EPYC).", "PBEsol single point, with a search for lower electronic states, in the DFT code, 5 runs (191 atoms): 23 to 38 s each on one H100.", "RPBE stresses of the perfect crystal, for its lattice, in the DFT code (6 atoms): 59 s on 16 vCPUs (AMD EPYC).", "RPBE single point, with a search for lower electronic states, in the DFT code, 5 runs (191 atoms): 26 to 29 s each on one H100.", "r²SCAN single point, with a search for lower electronic states, in the DFT code (192 atoms): 27 s on one H200.", "PBEsol single point, with a search for lower electronic states, in the DFT code (192 atoms): 19 s on one H200.", "RPBE single point, with a search for lower electronic states, in the DFT code (192 atoms): 24 s on one H200.", "r²SCAN relaxations of forms, paths and saddles in the DFT code, 24 runs (95 atoms): 68 to 678 s each on 8 vCPUs (AMD EPYC 9755).", "r²SCAN single point, with a search for lower electronic states, in the DFT code, 7 runs (95 to 96 atoms): 278 to 566 s each on 8 vCPUs (AMD EPYC, AMD EPYC 9755).", "PBEsol single point, with a search for lower electronic states, in the DFT code, 4 runs (95 to 96 atoms): 115 to 285 s each on 8 vCPUs (AMD EPYC, AMD EPYC 9755).", "RPBE single point, with a search for lower electronic states, in the DFT code, 4 runs (95 to 96 atoms): 99 to 201 s each on 8 vCPUs (AMD EPYC, AMD EPYC 9755)."]}